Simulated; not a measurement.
{"formula": "AgIn5Te8", "space_group": "P-42m", "property": "surface energy and band edges", "of": {"face": "(0 0 1)", "termination": "half a plane of Ag, with 2 Te at 1.41 Å beneath it as cut"}, "method": {"name": "r²SCAN+rVV10 on a slab, with HSE06 for the band edges that are marked so", "program": "dft", "known_error": "In our tests on ten faces, ionisation energies were on average 0.4 eV off in HSE06 and 0.8 in r²SCAN, and up to 1.1 and 1.7 too low (MgO), and seven faces' affinities 0.3 and 0.4 eV off on average, and up to 0.9 and 1.2; the surface energy is untested."}, "notes": ["The band edges are the crystal's own, and leave out the face's states in the gap.", "The cut leaves half of one plane on each side, and a face that ends in a whole plane can have very different values.", "The cut breaks 5.2 Ag–Te (2.78 Å) bonds per nm², for the two new faces together.", "The slab is bare and stoichiometric. A learned potential (PET-OMat) chose its cut and starting positions, from which r²SCAN+rVV10 relaxed it, with its middle held. A reconstruction may have been missed.", "The remaining notes are on the crystal's structure and ground state.", "r²SCAN+rVV10 puts Cu's and Ag's filled d levels too high, so such a compound's gap is typically 0.6 to 1.1 eV too narrow, and can close.", "With spin–orbit coupling a gap in r²SCAN+rVV10 is usually too narrow, so it needn't be nearer the real one than the gap without."], "caution": "Some of these results are doubtful; see the notes after them.", "values": {"surface_energy_J_per_m2": 0.28, "ionisation_energy_eV": 5.25, "electron_affinity_eV": 4.51, "ionisation_energy_hse06_eV": 5.47, "electron_affinity_hse06_eV": 4.37, "gap_at_face_eV": 0.63, "filled_surface_states_above_valence_top_eV": 0.11, "tensile_surface_stress_averaged_over_directions_N_per_m": 0.2, "outer_atoms_move_out_from_slab_middle_A": {"Ag": -1.28}}, "structure": {"cell": {"a": 6.23, "c": 12.595}, "sites": [["Ag", "1a", 0, 0, 0], ["In", "1b", 0.5, 0.5, 0.5], ["In", "4m", 0, 0.5, 0.244], ["Te", "4n", 0.2232, 0.2232, 0.3877], ["Te", "4n", 0.2727, 0.2727, 0.8883]], "relaxed_in": "r²SCAN+rVV10", "starting_structure": "a calculated one from the Materials Project", "slab": {"atoms": 56, "thickness_A": 25.2, "surface_cell": {"a": 6.23, "b": 12.46, "gamma": 90.0}}}, "ground_state": {"method": "r²SCAN+rVV10", "program": "dft", "energy_above_hull_meV_per_atom": 0, "magnetic_order": "none"}, "notes_on_the_results": {"notes": ["Relaxing moves Ag atoms by up to 1.3 Å, so the values are of a face that has rearranged, and may no longer end as it was cut.", "The values leave out spin–orbit coupling, which takes the crystal's gap from 0.74 to 0.55 eV, and can move both band edges."]}, "run_times": {"this_property": ["The learned potential PET-OMat, first guess at the structure, which DFT may not use (14 atoms): 8 s on 4 vCPUs (AMD EPYC).", "The learned potential PET-OMat, screening and relaxations of candidate slabs, 3 runs (at most 128 atoms): from 64 s (1 face) to 8.1 min (12 faces) on 16 vCPUs, summing to 11 min.", "r²SCAN+rVV10 relaxation in a fixed cell, 9 runs (cell with vacuum): from 28 s (28 atoms, 8 k-points, 5 steps) to 8.8 min (140 atoms, 6 k-points, 8 steps) on 16 vCPUs (AMD EPYC), summing to 24 min.", "r²SCAN+rVV10 single point, 12 runs: from 16 s (28 atoms, 6 k-points, cell with vacuum) to 11 min (140 atoms, 15 k-points, cell with vacuum) on 16 vCPUs (AMD EPYC), summing to 22 min.", "r²SCAN+rVV10 single point, 3 runs: from 38 s (14 atoms, 70 k-points) to 52 s (14 atoms, 100 k-points) on 4 vCPUs (AMD EPYC), summing to 2.2 min.", "r²SCAN+rVV10 single point with band energies, 3 runs (cell with vacuum): from 88 s (42 atoms, 10 k-points, bands at 14 k-points) to 3.5 min (70 atoms, 10 k-points, bands at 10 k-points) on 16 vCPUs (AMD EPYC), summing to 6.7 min.", "r²SCAN+rVV10 single point with band energies (14 atoms, 75 k-points, bands at 1 k-point): 24 s on 4 vCPUs (AMD EPYC).", "r²SCAN+rVV10 single point with band energies (140 atoms, 15 k-points, bands at 9 k-points, cell with vacuum): 9.8 min on 32 vCPUs (AMD EPYC).", "HSE06 single point with band energies (14 atoms, 75 k-points, bands at 4 k-points): 53 s on 32 vCPUs (AMD EPYC).", "HSE06 single point (14 atoms, 75 k-points): 1.8 min on 32 vCPUs (AMD EPYC).", "HSE06 single point, 3 runs (cell with vacuum): from 76 s (28 atoms, 6 k-points) to 3.3 min (42 atoms, 3 k-points) on 16 vCPUs (AMD EPYC), summing to 6.5 min.", "Together these used 25 vCPU-hours.", "These runs were for 4 cuts of its faces together."]}}